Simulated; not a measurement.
{"formula": "TlCr2V3S8", "space_group": "Cm", "property": "band gap", "method": {"name": "HSE06, without phonons or spin–orbit coupling, but for the values that name the coupling", "program": "dft", "known_error": "In our tests on 44 magnetic insulators of 3d metals, HSE06 missed the measured gap, mostly an edge of absorption, by 0.7 eV on average, and was usually too wide."}, "notes": ["The least direct gap is taken within one spin.", "HSE06's band edges were sought on its k-mesh, at points where the ground state's bands lie at or near their edges, and where its own levels pointed to a narrower gap. So a place that symmetry doesn't fix is usually taken from those bands, and is only rough.", "HSE06 can open a false gap in a magnetic chalcogenide, pnictide or intermetallic compound of V, Cr, Fe, Co or Ni that is really a metal, or make a real gap far too wide: in one of our tests three times the measured one.", "That is with the moments along c, and is only an estimate, since a magnet's band edges may be other states in the two methods.", "Coordinates of k are in the reciprocal axes of the conventional cell.", "The remaining notes are on the crystal's structure and ground state.", "r²SCAN can choose the wrong magnetic order, or give one to a crystal that really has none."], "caution": "Some of these results are doubtful; see the notes after them.", "values": {"band_gap_eV": 1.6, "gap_type": "indirect", "valence_top_at": "near k = (0.84, 0, 0.2)", "conduction_bottom_at": "zone-boundary point k = (0.5, 0.5, 0)", "least_direct_gap_eV": 1.8, "least_direct_gap_at": "zone-boundary point k = (0, 0, 0.5)", "band_gap_with_spin_orbit_eV": 1.59}, "structure": {"cell": {"a": 17.646, "b": 3.478, "c": 8.695, "beta": 104.15}, "sites": [["Tl", "2a", 0, 0, 0], ["Cr", "2a", 0.1981, 0, 0.828], ["Cr", "2a", 0.7883, 0, 0.1621], ["V", "2a", 0.1493, 0, 0.4705], ["V", "2a", 0.4874, 0, 0.5015], ["V", "2a", 0.844, 0, 0.5161], ["S", "2a", 0.0676, 0, 0.6539], ["S", "2a", 0.2575, 0, 0.3406], ["S", "2a", 0.3228, 0, 0.0074], ["S", "2a", 0.4081, 0, 0.682], ["S", "2a", 0.5775, 0, 0.3196], ["S", "2a", 0.664, 0, 0.9832], ["S", "2a", 0.7333, 0, 0.6514], ["S", "2a", 0.9203, 0, 0.3332]], "relaxed_in": "r²SCAN", "starting_structure": "a calculated one from the Materials Project"}, "ground_state": {"method": "r²SCAN", "program": "dft", "energy_above_hull_meV_per_atom": 5, "band_gap_eV": 0.46, "band_gap_with_spin_orbit_eV": 0.46, "magnetic_order": "ferrimagnetic"}, "notes_on_the_results": {"notes": ["Both edges belong to the minority spin.", "HSE06's state is the lower of two that were found with the d or f orbitals filled differently, by 5 meV per atom.", "The gap with spin–orbit coupling is HSE06's, less the 0.01 eV that the coupling takes from the gap in r²SCAN on this structure.", "The coupling changes the ground state's gap, and its direct gaps on average, by so little that the bands are taken not to be inverted by it.", "The remaining notes are on the crystal's structure and ground state.", "The crystal's relaxation began in space group C2/m with 14 atoms in the primitive cell, and didn't keep that symmetry.", "Against the structure on which the magnetic orders were first compared, the lowest one's relaxation shifts atoms by up to 0.14 Å."]}, "run_times": {"this_property": ["HSE06 single point with band energies (14 atoms, 36 k-points, bands at 10 k-points, spin-polarised): 1.9 min on 16 vCPUs (AMD EPYC).", "PBEsol+U single point, 5 runs (14 atoms, 15 k-points, spin-polarised): 31 to 72 s each on 4 vCPUs (AMD EPYC), summing to 4.4 min.", "PBEsol+U search for the lowest filling of the orbitals (14 atoms, 15 k-points, spin-polarised, light settings): 2.3 min on 4 vCPUs (AMD EPYC).", "PBEsol+U single point, 3 runs (14 atoms, 15 k-points, spin-polarised): 12 to 21 s each on 4 vCPUs (AMD EPYC), summing to 53 s.", "HSE06 single point with band energies (14 atoms, 36 k-points, bands at 10 k-points, spin-polarised): 9.1 min on 16 vCPUs (AMD EPYC).", "Together these used 3.4 vCPU-hours."]}}